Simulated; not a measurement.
{"series": "Scattering at the faces of YAl (CrB type), flat and bare", "what_changes": "the face", "about": "These values are gathered from the members' own records, and the series may have further members that aren't given here. A pair of members is compared in the methods that have both. The methods disagree on it if two put it in opposite orders, each by more than any stated margin, and it's otherwise too close to tell if one is within that margin. Signs are counted likewise. A percentage is null where the mean size is within the margin. Agreement between methods doesn't show that they're right.", "quantities": [{"quantity": "drift_lost", "methods_and_checks": ["Plane-wave PAW DFT in the DFT code gave the probabilities with which the face reflects each Bloch state at the Fermi level of a half-infinite crystal into each other one. Boltzmann's equation then gave what that costs a current along the face, with the crystal's own band velocities and one mean free path for all states. Nothing is fitted. Each face is flat, and was relaxed in r²SCAN in its smallest repeat. All methods share those structures. Faces and their endings were chosen by their geometry, and not by their energies. drift_lost is 0 for a face that keeps every electron's velocity along it, and 1 for a diffuse one, and it passes 1 where electrons are turned back. One minus it is the specularity that gives a thick film the same resistivity under Fuchs' boundary condition on this crystal's own Fermi surface. That isn't the one that the free-electron formula would fit, nor the share that keeps its wavevector. The added resistivity times the thickness is for one such face on a film that is much thicker than the mean free path, and doesn't depend on that path. Both are means over the current's directions in the face, unless one is named. A point defect's cross-section is the rise in drift_lost over the flat bare face's, times the area for each defect. The atoms are frozen. Left out are roughness on scales beyond the cell, any conduction by surface states or by a covering layer itself, collisions while an electron lingers at the face, and a thin film's own quantised bands. This method missed its lab check. The main method differed from 14 measured rises in resistivity of thin single-crystal films, of 6 elemental metals, by a factor of 1.8 on average (all too low), with a guessed roughness or cover and the other face diffuse. In the one magnet it was over fourfold too low. It differed from 12 measured effects of covering or roughening a face by a factor of 2.0 on average, and on differences between one metal's covers did hardly better than predicting none. Nearly all of those measurements are from one laboratory. No compound has a firm check. Earlier calculations of scattering at faces missed too. For adsorbates in eight small cells, a cutoff of 570 eV, a thicker slab and a denser self-consistent mesh each moved drift_lost by at most 1.5%, four times the summed k-points by at most 3% (but one bare face's by 7%), and a deeper and finer relaxation by at most 6%. Cells 1.5 times as wide moved it by at most 3% for four rough faces and by +13% for an oxidised one, and raised four lone adsorbates' cross-sections by 0 to 23%. A smearing of 0.2 eV can itself change a face's reflections. Quantum wave packets, in tight-binding models fitted to DFT, were run on wide unrelaxed films 4 to 10 nm thick, with a lifetime of 15 fs. Their rise over the bulk's resistivity was the following multiple of this model's for the same finite film: 1.07 to 1.4 for rough Cu(111) and Cu(100), 1.4 to 1.6 for rough Rh(111), 1.6 to 2.4 for rough Mo(100), 0.8 to 0.9 for flat Cu(111), 1.2 to 1.3 for flat Rh(111), and 1.6 to 1.9 for flat Mo(100). On flat Cu(100) they gave a rise of 2 to 4%, where this model gives under 0.5%."], "members": [{"member": "YAl(010), ending in Y that lies 0.75 Å above the next layer, of Al"}, {"member": "YAl(001)"}]}, {"quantity": "one face's added resistivity times the film's thickness, in µΩ cm nm", "methods_and_checks": ["Plane-wave PAW DFT in the DFT code gave the probabilities with which the face reflects each Bloch state at the Fermi level of a half-infinite crystal into each other one. Boltzmann's equation then gave what that costs a current along the face, with the crystal's own band velocities and one mean free path for all states. Nothing is fitted. Each face is flat, and was relaxed in r²SCAN in its smallest repeat. All methods share those structures. Faces and their endings were chosen by their geometry, and not by their energies. drift_lost is 0 for a face that keeps every electron's velocity along it, and 1 for a diffuse one, and it passes 1 where electrons are turned back. One minus it is the specularity that gives a thick film the same resistivity under Fuchs' boundary condition on this crystal's own Fermi surface. That isn't the one that the free-electron formula would fit, nor the share that keeps its wavevector. The added resistivity times the thickness is for one such face on a film that is much thicker than the mean free path, and doesn't depend on that path. Both are means over the current's directions in the face, unless one is named. A point defect's cross-section is the rise in drift_lost over the flat bare face's, times the area for each defect. The atoms are frozen. Left out are roughness on scales beyond the cell, any conduction by surface states or by a covering layer itself, collisions while an electron lingers at the face, and a thin film's own quantised bands. This method missed its lab check. The main method differed from 14 measured rises in resistivity of thin single-crystal films, of 6 elemental metals, by a factor of 1.8 on average (all too low), with a guessed roughness or cover and the other face diffuse. In the one magnet it was over fourfold too low. It differed from 12 measured effects of covering or roughening a face by a factor of 2.0 on average, and on differences between one metal's covers did hardly better than predicting none. Nearly all of those measurements are from one laboratory. No compound has a firm check. Earlier calculations of scattering at faces missed too. For adsorbates in eight small cells, a cutoff of 570 eV, a thicker slab and a denser self-consistent mesh each moved drift_lost by at most 1.5%, four times the summed k-points by at most 3% (but one bare face's by 7%), and a deeper and finer relaxation by at most 6%. Cells 1.5 times as wide moved it by at most 3% for four rough faces and by +13% for an oxidised one, and raised four lone adsorbates' cross-sections by 0 to 23%. A smearing of 0.2 eV can itself change a face's reflections. Quantum wave packets, in tight-binding models fitted to DFT, were run on wide unrelaxed films 4 to 10 nm thick, with a lifetime of 15 fs. Their rise over the bulk's resistivity was the following multiple of this model's for the same finite film: 1.07 to 1.4 for rough Cu(111) and Cu(100), 1.4 to 1.6 for rough Rh(111), 1.6 to 2.4 for rough Mo(100), 0.8 to 0.9 for flat Cu(111), 1.2 to 1.3 for flat Rh(111), and 1.6 to 1.9 for flat Mo(100). On flat Cu(100) they gave a rise of 2 to 4%, where this model gives under 0.5%."], "members": [{"member": "YAl(010), ending in Y that lies 0.75 Å above the next layer, of Al"}, {"member": "YAl(001)"}]}]}